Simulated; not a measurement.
{"formula": "Ba2BiSbO6", "space_group": "Fm-3m", "property": "dielectric response", "method": {"name": "r²SCAN perturbation theory, at 0 K", "program": "dft", "known_error": "In our tests of r²SCAN on salts of Pb or Bi, without spin–orbit coupling, no electronic permittivity under 10 was compared with a measurement."}, "notes": ["The indices and the reflectance, at normal incidence, hold well below the gap and above the vibrations, and the polarisability is by Clausius and Mossotti's relation.", "Tensors have x along a and y in the plane of a and b, and a Born tensor is that of the atom at its site's listed position, with a row for each direction of the field.", "The listed frequencies are harmonic, at Γ and transverse, with each degenerate set given once, and a negative one is imaginary. Stability away from Γ wasn't calculated.", "The remaining notes are on the crystal's structure and ground state.", "A measured crystal that otherwise matches it is reported with a distortion to a lower symmetry, which the calculated one lacks.", "A real form can lie above another if it is made at high pressure or temperature. DFT can also misrank two forms, as r²SCAN puts rutile above anatase, and hcp Co above bcc.", "With spin–orbit coupling a gap in r²SCAN is usually too narrow, so it needn't be nearer the real one than the gap without."], "caution": "Some of these results are doubtful; see the notes after them.", "values": {"static_permittivity": null, "electronic_permittivity": 4.87, "ionic_permittivity": null, "refractive_index": 2.21, "principal_refractive_indices": [2.207, 2.207, 2.207], "birefringence": 0.0, "reflectance_below_the_gap": 0.142, "electronic_polarisability_Å3_per_formula_unit": 21.2, "static_permittivity_tensor": null, "electronic_permittivity_tensor": [[4.87, 0, 0], [0, 4.87, 0], [0, 0, 4.87]], "born_charges_e": [{"site": "Ba", "mean": 2.76}, {"site": "Bi", "mean": 4.88}, {"site": "Sb", "mean": 5.77}, {"site": "O", "mean": -2.69, "tensor": [[-4.32, 0, 0], [0, -1.88, 0], [0, 0, -1.88]]}], "infrared_active_frequencies_cm-1": [85, 143, 301, 530], "permittivity_that_each_adds": null, "other_optical_frequencies_cm-1": [-104, 87, 193, 332, 552, 708], "highest_polar_longitudinal_frequency_cm-1": 669}, "structure": {"cell": {"a": 8.578}, "sites": [["Ba", "8c", 0.25, 0.25, 0.25], ["Bi", "4a", 0, 0, 0], ["Sb", "4b", 0.5, 0.5, 0.5], ["O", "24e", 0.2678, 0, 0]], "relaxed_in": "r²SCAN", "starting_structure": "a calculated one from the Materials Project"}, "ground_state": {"method": "r²SCAN", "program": "dft", "energy_above_hull_meV_per_atom": 7, "magnetic_order": "none"}, "notes_on_the_results": {"notes": ["The static permittivity is too unsure to count as a result. A vibration at Γ is imaginary, at 104i cm⁻¹, so in r²SCAN the crystal would distort, unless zero-point motion or heat holds it. The ions' response holds only at a minimum. Moving the atoms along the vibration at 104i cm⁻¹ would lower the space group to I4/m, R-3 or C2/m, or further, depending on how its components are combined. As calculated, the static permittivity would be 42.5.", "The lowest optical vibration's kinetic energy is 100% O, and the highest one's 100% O.", "The structure's symmetry forbids piezoelectricity.", "The remaining notes are on the crystal's structure and ground state.", "The crystal lies 7 meV per atom above another structure of this formula, a measured one (COD 2100574) in space group R-3.", "Without spin–orbit coupling, a wide gap in r²SCAN of an oxide of Bi is typically within about 10% of the measured edge of absorption."]}, "run_times": {"this_property": ["r²SCAN DFPT Γ-point phonons, permittivity and Born charges with their ground state (10 atoms, 4×4×4 k-mesh, further k-points of its own for the field's response): 51 s on 4 vCPUs (AMD EPYC)."]}}